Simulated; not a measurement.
{"formula": "Y8NiGa2", "space_group": "C2/m", "property": "a calculation that gave no result", "of": {"calculation": "the spins' linear response", "settings": {"transition": "Néel", "functional": "r2SCAN"}}, "method": {"name": "the spins' linear response, for the crystal as relaxed in r²SCAN", "program": "dft"}, "caution": "The crystal's structure or ground state is in some doubt; see the notes after the results.", "structure": {"cell": {"a": 18.564, "b": 4.913, "c": 6.59, "beta": 103.48}, "sites": [["Y", "4i", 0.089, 0, 0.4532], ["Y", "4i", 0.1531, 0, 0.9827], ["Y", "4i", 0.2896, 0, 0.6754], ["Y", "4i", 0.4756, 0, 0.2111], ["Ni", "2a", 0, 0, 0], ["Ga", "4i", 0.3148, 0, 0.2453]], "relaxed_in": "r²SCAN", "starting_structure": "a calculated one from the Alexandria database"}, "ground_state": {"method": "r²SCAN", "program": "dft", "energy_above_hull_meV_per_atom": 84, "magnetic_order": "antiferromagnetic"}, "notes_on_the_results": {"notes": ["The calculation in r²SCAN gave no ordering temperature. The response couldn't be completed, as happens where a moment dies on the finer mesh or the state is unstable, so there are no values.", "The remaining notes are on the crystal's structure and ground state.", "DFT often gives a metal weak moments that the real one lacks, so this one's may not be real."]}, "run_times": {"this_calculation": ["r²SCAN single point (22 atoms, 36 k-points, spin-polarised, light settings): 19 s on 16 vCPUs (Intel Xeon).", "r²SCAN single point with exchange couplings, stopped by an error (22 atoms, 192 k-points, spin-polarised): 10 min on 32 vCPUs (Intel Xeon).", "Together these used 5.5 vCPU-hours."]}}